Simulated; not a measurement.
{"formula": "Mn2CrTaO6", "space_group": "R3", "property": "relaxed structure and formation energy", "method": {"name": "r²SCAN+U (U = 1.7 eV on Mn and 1 eV on Cr)", "program": "dft", "known_error": "On oxides and halides with a U in our tests, it missed measured formation enthalpies by 0.03 eV per atom and volumes by 1% on average. Its competing phases and elements may have used any of our builds. Put on one zero, their energies agreed within 0.13 meV per atom in nine of ten, but about one magnetic run in fifty ended in another state."}, "notes": ["A learned potential took the relaxation's first steps, and DFT finished it. No distortion of lower symmetry was looked for, except any that an order of spins or orbitals brings, so the crystal may be unstable against one.", "The values with spin–orbit coupling rest on a further run, with no atom moved and the spins started along c. All the others leave it out.", "The hull is built from a list of measured and predicted phases of these elements, in the same method. Most of those were relaxed by a learned potential and then loosely by DFT, which in a few left the potential's cell as it was.", "The energies of the metals with a U, and of O₂, F₂ and Cl₂, each have a shift that is fitted to measured formation enthalpies.", "A label such as Mn1 counts that element's sites, in the structure's order.", "The formation energy is relative to Mn's fitted energy, Cr's fitted energy, bcc Ta and O₂'s fitted energy.", "Our list of phases has no other structure of this formula, so none was compared.", "Its gap is called direct or indirect in the zone of the magnetic cell, which is twice as large as the crystal's primitive cell and folds its bands.", "In our tests on oxides, the gap in r²SCAN with a U missed measured ones by 0.5 eV on average, and was about as often too wide as too narrow.", "r²SCAN+U can choose the wrong magnetic order, or give one to a crystal that really has none."], "values": {"formation_energy_eV_per_atom": -2.534, "energy_above_hull_meV_per_atom": 44, "band_gap_eV": 2.77, "gap_is_direct": true, "least_direct_gap_eV": 2.77, "density_g_per_cm3": 6.66, "volume_Å3_per_atom": 10.94, "magnetic_order": "antiferromagnetic", "kind_of_order_is_decided_in_this_method": true, "net_moment_μB_per_formula_unit": 0.0, "formation_energy_with_spin_orbit_eV_per_atom": -2.532, "band_gap_with_spin_orbit_eV": 2.7, "dimensions_of_bonding": 3, "is_polar": true, "nearest_neighbours_Å": {"Ta–O": 1.95, "Cr–O": 1.98, "Mn–O": 2.08}, "neighbours": {"Mn1": "6 O (3 at 2.11 and 3 at 2.33 Å) [MnO₆ octahedron, uneven bonds, angles 72 to 113°]", "Mn2": "6 O (3 at 2.08 and 3 at 2.41 Å)", "Cr": "6 O (3 at 1.98 and 3 at 2.02 Å) [CrO₆ octahedron, angles 86 to 95°]", "Ta": "6 O (3 at 1.95 and 3 at 2.03 Å) [TaO₆ octahedron, angles 85 to 95°]", "O1": "1 Ta at 1.95 Å, 1 Cr at 2.02 Å and 2 Mn at 2.11 and 2.41 Å", "O2": "1 Cr at 1.98 Å, 1 Ta at 2.03 Å and 2 Mn at 2.08 and 2.33 Å"}, "shortest_distances_of_other_pairs_Å": {"Mn–Ta": 2.99, "Mn–Cr": 3.06, "Mn–Mn": 3.74, "Cr–Ta": 3.78}, "lowest_mixture_of_other_formulas": [{"formula": "Mn4Ta2O9", "space_group": "P-3c1", "share_of_atoms": 0.5, "formation_energy_eV_per_atom": -2.62, "structure_is_from": "the Materials Project"}, {"formula": "MnCr2O4", "space_group": "Fd-3m", "share_of_atoms": 0.35, "formation_energy_eV_per_atom": -2.337, "structure_is_from": "the Materials Project"}, {"formula": "MnTa2O6", "space_group": "Pbcn", "share_of_atoms": 0.15, "formation_energy_eV_per_atom": -3.002, "structure_is_from": "the Materials Project"}], "energy_above_that_mixture_meV_per_atom": 44}, "structure": {"cell": {"a": 5.252, "c": 13.742}, "sites": [["Mn", "3a", 0, 0, 0], ["Mn", "3a", 0, 0, 0.493], ["Cr", "3a", 0, 0, 0.7157], ["Ta", "3a", 0, 0, 0.2176], ["O", "9b", 0.0571, 0.3426, 0.2915], ["O", "9b", 0.0588, 0.7135, 0.7915]], "relaxed_in": "r²SCAN+U (U = 1.7 eV on Mn and 1 eV on Cr)", "before_relaxation": {"source": "a calculated one from the Alexandria database", "space_group": "R3", "cell": {"a": 5.33, "c": 13.921}, "sites": [["Mn", "3a", 0, 0, 0], ["Mn", "3a", 0, 0, 0.4938], ["Cr", "3a", 0, 0, 0.7149], ["Ta", "3a", 0, 0, 0.2166], ["O", "9b", 0.0565, 0.3409, 0.2903], ["O", "9b", 0.0597, 0.712, 0.7908]]}}, "notes_on_the_results": {"notes": ["Through its 6 O, Mn1 shares a face with 1 Ta, edges with 3 Cr, and corners with 6 Mn (Mn–O–Mn 116 to 117°) and 3 Ta. Through its 6 O, Mn2 shares a face with 1 Cr, edges with 3 Ta, and corners with 6 Mn (Mn–O–Mn 116 to 117°) and 3 Cr. Through its 6 O, Cr shares a face with 1 Mn, edges with 3 Mn, and corners with 3 Mn and 6 Ta. Through its 6 O, Ta shares a face with 1 Mn, edges with 3 Mn, and corners with 3 Mn and 6 Cr.", "Occupations of the d shells' natural orbitals, out of 1 for each spin, with U = 1 eV on Cr and 1.7 eV on Mn: Mn1, majority 1.00 × 2, 0.99 × 3 and minority 0.08 × 2, 0.04, 0.03 × 2; Mn2, majority 1.00 × 2, 0.99 × 3 and minority 0.08 × 2, 0.05, 0.03 × 2; Cr, majority 0.98 × 3, 0.29 × 2 and minority 0.23 × 2, 0.10, 0.09 × 2."]}, "run_times": {"relaxation_and_ground_state": ["The learned potential PET-OMat, first guess at the structure, which DFT may not use (10 atoms): 8 s on 4 vCPUs (AMD EPYC).", "r²SCAN+U single point, 12 runs (spin-polarised): from 10 s (10 atoms, 98 k-points, light settings) to 26 s (10 atoms, 7×7×7 k-mesh) on 4 vCPUs (AMD EPYC), summing to 3.0 min.", "r²SCAN+U single point, 9 runs (20 atoms, spin-polarised): from 12 s (54 k-points, light settings) to 21 s (196 k-points) on 16 vCPUs (AMD EPYC), summing to 2.3 min.", "r²SCAN+U relaxation, 3 runs (spin-polarised): from 10 s (10 atoms, 98 k-points, 6 steps) to 13 s (20 atoms, 49 k-points, 6 steps) on 16 vCPUs (AMD EPYC), summing to 34 s.", "r²SCAN+U single point with band energies, 3 runs (20 atoms, 196 k-points, spin-polarised): from 21 s (bands at 22 k-points) to 31 s (bands at 46 k-points) on 16 vCPUs (AMD EPYC), summing to 79 s.", "r²SCAN+U single point with band energies (20 atoms, 32 k-points, bands at 13 k-points, spin-polarised): 31 s on 4 vCPUs (AMD EPYC).", "r²SCAN+U+SOC single point with band energies (20 atoms, 32 k-points, bands at 13 k-points): 64 s on 16 vCPUs (AMD EPYC).", "Together these used 98 vCPU-minutes."]}}